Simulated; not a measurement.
{"reaction": "[TiF₄(H₂O)₂]⁻ + F⁻ ⇌ [TiF₅(H₂O)]²⁻ + H₂O", "what": "Binding of F⁻, to give Ti(III) with 5 × fluoride, at a net charge of −2", "ligand": {"name": "fluoride", "as_a_neutral_molecule": "HF", "SMILES_without_its_movable_protons,_and_with_its_donors_numbered": "[F-:1]"}, "about": "An equilibrium in water at 25 °C and infinite dilution, of the sort that decides what wet etches, cleans and polishes dissolve and keep in solution. A complex here has one central atom, and is given in its lowest form found, with whatever number of bound waters that has. Ions and ligands are crossed to fill series, so many of these species would really precipitate, polymerise or react further, or form too slowly to be seen, and none of that is considered.", "series": ["Binding of F⁻, to give M(III) with 5 × fluoride, at a net charge of −2", "Binding of L, with a charge of −1, to give Ti(III) with 5 × L, at a net charge of −2", "Binding of F⁻, to give Ti(III) with n × fluoride, at a net charge of +3 − n"], "method": {"solvent": "There are two models of the water, both inside a continuum. The fuller one gives each solute 12 explicit outer waters, beyond any that are bound to its centre. The other has no outer waters. The continuum has no hydrogen bonds, and hydrates small or highly charged ions too weakly, so without outer waters a reaction that neutralises charge is often too favourable by many powers of ten.", "structures": "The learned potential OrbMol-v2, with a cheap continuum and corrections from DFT, searched the number of bound waters, the donors, the protons' places, the shape and the conformation. The lowest forms were then relaxed in B3LYP-D4 by PySCF, in C-PCM water with SMD's radii, with def2-SVP on H to F, def2-TZVP on heavier atoms (less the main groups' f functions), and diffuse functions on N, chalcogens and halogens. They were ranked by their free energy in ωB97M-V, the main method, less 8 kJ/mol for each bound water, which is our estimate of its gain from outer waters. The lowest was given outer waters, as were any close second and any likely form with one or two more bound waters, which may last only among outer ones. The lowest of those was then taken, by that method and the potential's vibrations, or by DFT's own where those were in doubt. It's used in every method. The model with no outer waters uses the form from which that cluster was begun, which needn't be its own lowest. Except under its clusters, a species is described below as it is with no outer waters.", "outer_waters": "The learned potential searched about 250 arrangements of the outer waters on that form, and B3LYP-D4 relaxed the whole of the likeliest cluster in which the solute keeps its protons and ligands. Its vibrations are from one-sided differences of DFT's forces, less the potential's estimate of their anharmonic error. A solute X has the chemical potential of X(H₂O)₁₂, less that of (H₂O)₁₂ at a twelfth of the liquid's concentration. One minimum so stands for the liquid's many arrangements. Bound waters may come off as it relaxes, which leaves more than 12 outer ones, and those further ones are subtracted at water's own chemical potential. The solute's conformation isn't searched again among the waters, so it may keep an inner hydrogen bond that they would really open. A free ligand, or an ion with only water's ligands, usually has the mean of two or three independent searches. Any CCSD(T) value with outer waters is ωB97M-V's, plus what CCSD(T) changes in the reaction without them, in which each proton is for this counted as H₃O⁺ less H₂O. There is none if a species has another form among the waters.", "free_energies": "All methods share the terms for nuclear motion: a rigid rotor with B3LYP-D4's unscaled harmonic vibrations, from differences of its forces, with Grimme's free-rotor entropy for modes under about 100 cm⁻¹. Small imaginary wavenumbers, which waters' nearly free turns often give, count as real. The terms include the spin's multiplicity and the symmetry number, which for a complex and its clusters is that of its donors on the nearest ideal polyhedron, halved if it's chiral and its ligand isn't. A linear complex has the whole molecule's, if that is larger. Other forms, conformers and orbital degeneracy aren't counted. Solutes are at 1 mol/L, and water is the pure liquid.", "stand_ins": "So it searched again, with a closed-shell element standing in for the centre, for the forms and outer waters of [TiF₄(H₂O)₂]⁻, and for the forms and outer waters of [TiF₅(H₂O)]²⁻. DFT relaxed both results with the real element, and the second was taken if it was clearly lower or a new form.", "energies": "Final energies are single points by PySCF, in the def2-TZVPD basis with density fitting, in SMD's continuum of water at 25 °C, with SMD18's radii for Br and I and at least 2 Å for each metal. Elements past Kr have def2's scalar-relativistic core potentials, and there is no other relativity, no spin–orbit coupling and no counterpoise correction. The second continuum is C-PCM, with 1.2 times the van der Waals radii (1.32 Å for H, and at least 2.4 Å for metals) and no surface tensions. The values in a vacuum are on the same structures. There most ions with two or more negative charges don't bind their last electrons, which only the basis holds in. Open shells are unrestricted. Several fillings of the centre's open shell were tried where its levels lie close.", "water": "With outer waters, a water molecule's chemical potential is the step from (H₂O)₁₂ to (H₂O)₁₃, by the means of about 16 searches of each. Without them, it's that of one molecule in the continuum, at 55.34 mol/L.", "properties": "Charges, spins and Wiberg's bond orders are of ωB97M-V's orbitals in SMD, in intrinsic atomic orbitals that are built on the free atoms' Hartree–Fock orbitals. The frontier levels are that calculation's too, where the lowest empty one is often a diffuse state, and the dipole is about the centre of mass.", "tests": "Of 464 species that were searched again with twice the starts, 13 came out over 14 kJ/mol lower with outer waters, which is 2.5 powers of ten in a constant, and 13 as much higher. The largest fall was 25 kJ/mol. Of 925 searches of outer waters on ions that had several, 1 ended over 25 kJ/mol above their middle one, or the lower of two. Such a stray is left out, but wouldn't be noticed in a complex with a ligand, which nearly always has only one. In 189 reactions with no outer waters, ωB97M-V/def2-QZVPPD was 2.9 kJ/mol from the main method on average (4.2% of their free energies' mean size). In 189 reactions with no outer waters, ωB97M-V by Psi4 was 0.9 kJ/mol from the main method on average (1.3% of their free energies' mean size).", "runs": "The runs below include those on rival forms, whose warnings needn't apply to the forms that are used."}, "results": [{"model": "with 12 outer waters", "equation": "[TiF₄(H₂O)₂]⁻ + F⁻ ⇌ [TiF₅(H₂O)]²⁻ + H₂O", "known_error": "Against 553 binding constants that were measured, or follow from measured constants, ωB97M-V's values with 12 outer waters were 2.5 powers of ten off on average (50% of their mean size), with a mean error of +1.8. The other methods' average misses were: PBE0-D3(BJ) 3.3, r²SCAN-D4 2.9, CCSD(T) 2.5 (on 131). Between like-charged cases that differ only in the ion or the ligand, the 2741 changes were off by 67% of their measured mean size, and 92% of the 1754 of a power of ten or more had the right sign. Within one oxidation state, the 2708 changes were off by 67% of their measured mean size, and 92% of the 1736 of a power of ten or more had the right sign. The check of ωB97M-V, whose marks were 2 powers of ten, 50% and 85%, was missed. For the 270 with a ligand that we class, like this one, as binding by one donor, the mean error was +0.3, with a standard deviation of 1.9. For the 12 with this case's charges, the mean error was −0.8, with a standard deviation of 2.0. For the 44 with this ligand, the mean error was +0.1, with a standard deviation of 1.5. Too few have this ion to give an error for those.", "scatter": "Independent searches of one solute's outer waters scatter by about 6 kJ/mol, which here is a standard deviation of about 1.5 in the value.", "log₁₀ K of binding": {"ωB97M-V": -1.4, "PBE0-D3(BJ)": -1.9, "r²SCAN-D4": -2.1}, "agreement": "The 3 methods agree in sign, and span 0.7, or 50% of ωB97M-V's value. They share the structures and the model of the water, whose errors aren't in that spread."}, {"model": "with no outer waters", "equation": "[TiF₄(H₂O)₂]⁻ + F⁻ ⇌ [TiF₅(H₂O)]²⁻ + H₂O", "known_error": "Against 553 binding constants that were measured, or follow from measured constants, ωB97M-V's values with no outer waters were 9.3 powers of ten off on average (185% of their mean size), with a mean error of +9.3. The other methods' average misses were: PBE0-D3(BJ) 10.0, r²SCAN-D4 10.1, LC-ωPBE-D3(BJ) 10.4, CCSD(T) 9.1 (on 188). Between like-charged cases that differ only in the ion or the ligand, the 2741 changes were off by 121% of their measured mean size, and 93% of the 1754 of a power of ten or more had the right sign. Within one oxidation state, the 2708 changes were off by 120% of their measured mean size, and 93% of the 1736 of a power of ten or more had the right sign. The check of ωB97M-V, whose marks were 2 powers of ten, 50% and 85%, was missed. For the 270 with a ligand that we class, like this one, as binding by one donor, the mean error was +6.9, with a standard deviation of 5.1. For the 12 with this case's charges, the mean error was +3.5, with a standard deviation of 5.4. For the 44 with this ligand, the mean error was +14.4, with a standard deviation of 3.7. Too few have this ion to give an error for those.", "log₁₀ K of binding": {"ωB97M-V": 9.2, "PBE0-D3(BJ)": 8.7, "r²SCAN-D4": 9.5, "LC-ωPBE-D3(BJ)": 8.5}, "agreement": "The 4 methods agree in sign, and span 1.0, or 11% of ωB97M-V's value. They share the structures and the model of the water, whose errors aren't in that spread.", "in_another_continuum": {"ωB97M-V in C-PCM": 8.4}}], "free_energy's_parts_kJ_per_mol": {"ωB97M-V energy in a vacuum": 190.0, "ωB97M-V SMD solvation": -244.3, "B3LYP-D4 nuclear motion, with spin and symmetry": 1.8, "total with no outer waters": -52.5, "ωB97M-V change to the model with outer waters": 60.5, "total with 12 outer waters": 8.0}, "species": [{"species": "[TiF₄(H₂O)₂]⁻", "spin": "doublet", "spins_tried": ["doublet"], "ωB97M-V_⟨S²⟩": 0.751, "coordination_number": 6, "shape": "octahedral", "opposite_each_other": ["F and F", "F and H₂O", "F and H₂O"], "bonds_to_the_centre": [{"donor": "F", "B3LYP-D4_lengths_Å": [1.896, 1.897, 1.946, 1.946], "ωB97M-V_bond_orders": [0.59, 0.59, 0.53, 0.53]}, {"donor": "H₂O", "B3LYP-D4_lengths_Å": [2.298, 2.299], "ωB97M-V_bond_orders": [0.21, 0.21]}], "ωB97M-V_charges_e": {"Ti": 1.44, "F, on average": -0.67, "H₂O, on average": 0.11}, "ωB97M-V_spin_on_the_centre": 0.94, "most_positive_proton": {"on": "O", "ωB97M-V_charge_e": 0.427, "B3LYP-D4_bond_length_Å": 0.971}, "ωB97M-V_levels_eV": {"highest filled": -7.093, "lowest empty": 0.691}, "ωB97M-V_dipole_D": 14.49, "ωB97M-V_SMD_solvation_energy_kJ_per_mol": -374.7, "B3LYP-D4_zero_point_energy_kJ_per_mol": 144.4, "symmetry_number": 2, "searched": {"relaxations by the learned potential": 352, "constitutions ranked by DFT": 11, "forms that DFT began to relax": 16}, "other_forms": [{"form": "[TiF₄(H₂O)]⁻", "spin": "doublet", "shape": "trigonal bipyramidal", "donors": {"F": 4, "H₂O": 1}, "free_energy_above_it_with_no_outer_waters_kJ_per_mol": {"ωB97M-V": 13.4, "PBE0-D3(BJ)": 6.2, "r²SCAN-D4": 12.0, "LC-ωPBE-D3(BJ)": 7.5}}], "its_clusters_with_outer_waters": [{"hydrogen_bonds_given_to_the_outer_waters": 4, "hydrogen_bonds_taken_from_them": 6, "ωB97M-V_charge_on_them_e": -0.07, "B3LYP-D4_bonds_to_the_centre_Å": {"F": [1.903, 1.936, 1.979, 1.984], "H₂O": [2.153, 2.244]}, "ωB97M-V_chemical_potential_less_that_with_no_outer_waters_kJ_per_mol": -42.8}]}, {"species": "F⁻", "spin": "singlet", "ωB97M-V_most_negative_donor's_charge_e": -1.0, "ωB97M-V_levels_eV": {"highest filled": -10.196, "lowest empty": 3.901}, "ωB97M-V_dipole_D": 0.0, "ωB97M-V_SMD_solvation_energy_kJ_per_mol": -358.7, "B3LYP-D4_zero_point_energy_kJ_per_mol": 0.0, "symmetry_number": 1, "its_clusters_with_outer_waters": [{"hydrogen_bonds_given_to_the_outer_waters": 0, "hydrogen_bonds_taken_from_them": 5, "ωB97M-V_charge_on_them_e": -0.36, "ωB97M-V_chemical_potential_less_that_with_no_outer_waters_kJ_per_mol": -73.5}, {"hydrogen_bonds_given_to_the_outer_waters": 0, "hydrogen_bonds_taken_from_them": 4, "ωB97M-V_charge_on_them_e": -0.35, "ωB97M-V_chemical_potential_less_that_with_no_outer_waters_kJ_per_mol": -68.4}, {"hydrogen_bonds_given_to_the_outer_waters": 0, "hydrogen_bonds_taken_from_them": 4, "ωB97M-V_charge_on_them_e": -0.33, "ωB97M-V_chemical_potential_less_that_with_no_outer_waters_kJ_per_mol": -70.5}]}, {"species": "[TiF₅(H₂O)]²⁻", "spin": "doublet", "spins_tried": ["doublet"], "ωB97M-V_⟨S²⟩": 0.751, "coordination_number": 6, "shape": "octahedral", "opposite_each_other": ["F and F", "F and F", "F and H₂O"], "bonds_to_the_centre": [{"donor": "F", "B3LYP-D4_lengths_Å": [1.926, 1.928, 1.971, 2.009, 2.009], "ωB97M-V_bond_orders": [0.55, 0.55, 0.49, 0.42, 0.42]}, {"donor": "H₂O", "B3LYP-D4_lengths_Å": [2.291], "ωB97M-V_bond_orders": [0.22]}], "ωB97M-V_charges_e": {"Ti": 1.44, "F, on average": -0.71, "H₂O": 0.11}, "ωB97M-V_spin_on_the_centre": 0.94, "most_positive_proton": {"on": "O", "ωB97M-V_charge_e": 0.424, "B3LYP-D4_bond_length_Å": 0.971}, "ωB97M-V_levels_eV": {"highest filled": -6.617, "lowest empty": 0.879}, "ωB97M-V_dipole_D": 9.33, "ωB97M-V_SMD_solvation_energy_kJ_per_mol": -946.9, "B3LYP-D4_zero_point_energy_kJ_per_mol": 84.4, "symmetry_number": 4, "searched": {"relaxations by the learned potential": 352, "constitutions ranked by DFT": 6, "forms that DFT began to relax": 18}, "other_forms": [{"form": "[TiF₅]²⁻", "spin": "doublet", "shape": "trigonal bipyramidal", "donors": {"F": 5}, "free_energy_above_it_with_no_outer_waters_kJ_per_mol": {"ωB97M-V": 7.8, "PBE0-D3(BJ)": -0.4, "r²SCAN-D4": 6.0, "LC-ωPBE-D3(BJ)": 1.3}}], "B3LYP-D4_harmonic_wavenumbers_cm⁻¹": "76 106 124 126 159 186 198 215 222 229 248 362 366 414 434 476 491 508 1578 3759 3832", "B3LYP-D4_atoms_Å": "Ti 0.000 0.000 0.000; F -0.378 -1.922 0.216; F -0.958 0.088 -1.764; F 0.995 0.093 1.742; F 1.668 -0.281 -0.924; F -1.608 0.573 0.893; O 0.434 2.235 -0.249; H 0.525 2.544 -1.165; H 1.231 2.551 0.205", "its_clusters_with_outer_waters": [{"hydrogen_bonds_given_to_the_outer_waters": 2, "hydrogen_bonds_taken_from_them": 9, "ωB97M-V_charge_on_them_e": -0.4, "B3LYP-D4_bonds_to_the_centre_Å": {"F": [1.897, 1.992, 1.994, 1.997, 2.032], "H₂O": [2.183]}, "ωB97M-V_chemical_potential_less_that_with_no_outer_waters_kJ_per_mol": -62.2}], "the_first_cluster's_B3LYP-D4_atoms_Å": "Ti 0.000 0.000 0.000; F -0.313 -1.962 0.201; F -0.992 -0.007 -1.773; F 0.882 0.125 1.781; F 1.648 -0.212 -0.915; F -1.730 0.348 0.929; O 0.209 2.167 -0.159; H -0.508 2.662 -0.638; H 0.331 2.589 0.722; O -2.052 -0.597 3.490; H -1.503 -0.052 4.072; H -1.912 -0.221 2.596; O 0.495 2.658 2.565; H -0.482 2.723 2.635; H 0.668 1.694 2.443; O -0.694 -2.963 2.690; H -0.506 -2.646 1.778; H -1.164 -2.203 3.093; O -2.763 -2.872 -0.569; H -3.355 -2.143 -0.296; H -1.868 -2.556 -0.316; O -1.682 3.356 -1.700; H -2.444 2.744 -1.622; H -1.211 3.005 -2.492; O -3.403 1.096 -1.919; H -3.922 0.645 -1.221; H -2.524 0.643 -1.880; O -4.170 -0.509 0.241; H -3.317 -0.185 0.610; H -4.811 -0.443 0.965; O -2.303 2.685 2.216; H -2.864 2.419 2.960; H -2.173 1.862 1.698; O -4.244 0.946 -4.497; H -4.899 1.649 -4.624; H -3.991 0.999 -3.538; O -0.330 1.848 -3.594; H -0.567 1.105 -2.988; H -0.845 1.687 -4.421; O -1.894 1.398 -5.831; H -1.989 2.206 -6.358; H -2.777 1.269 -5.398; O 2.374 1.261 -3.124; H 1.479 1.532 -3.422; H 2.187 0.724 -2.326"}], "run_times": ["a search by a learned potential (OrbMol-v2, with a cheap continuum), with single points and forces by B3LYP-D4 in C-PCM water in PySCF, 2 runs (9 to 14 atoms): 153 to 157 s each on 8 vCPUs (AMD EPYC).", "relaxation of the likeliest forms by B3LYP-D4 in C-PCM water, in PySCF, 4 runs (9 to 14 atoms): 538 to 730 s each on 8 vCPUs (AMD EPYC).", "a search by a learned potential (OrbMol-v2, with a cheap continuum and a closed-shell stand-in for the centre), with single points and forces by B3LYP-D4 in C-PCM water in PySCF, 2 runs (9 to 11 atoms): 103 to 173 s each on 8 vCPUs (AMD EPYC).", "a search by a learned potential (OrbMol-v2, with a cheap continuum), with single points by B3LYP-D4 in C-PCM water in PySCF (3 atoms): 18 s on 8 vCPUs (AMD EPYC).", "relaxation of the likeliest forms by B3LYP-D4 in C-PCM water, in PySCF (3 atoms): 17 s on 4 vCPUs (AMD EPYC).", "vibrations by B3LYP-D4 in C-PCM water, in PySCF, 4 runs (3 to 9 atoms): 5 to 233 s each on 4 vCPUs (AMD EPYC, Intel Xeon).", "def2-TZVPD single points in PySCF, in four functionals in SMD water, and in ωB97M-V also in C-PCM and a vacuum, 9 runs (1 to 11 atoms): 8 to 335 s each on 4 vCPUs (AMD EPYC).", "vibrations by B3LYP-D4 in C-PCM water, in PySCF (11 atoms): 136 s on 16 vCPUs (Intel Xeon).", "a search of outer waters by a learned potential (OrbMol-v2, with a cheap continuum), 5 runs (37 to 47 atoms): 409 to 821 s each on 32 vCPUs (AMD EPYC).", "relaxation with outer waters by B3LYP-D4 in C-PCM water, in PySCF, 7 runs (37 to 47 atoms): 219 to 4,030 s each on 16 vCPUs (AMD EPYC).", "a search of outer waters by a learned potential (OrbMol-v2, with a cheap continuum), with a closed-shell stand-in for the centre, 2 runs (45 to 47 atoms): 735 to 1,170 s each on 32 vCPUs (AMD EPYC, Intel Xeon).", "vibrations with outer waters by B3LYP-D4 in C-PCM water, in PySCF, 7 runs (37 to 47 atoms): 590 to 1,897 s each on 32 vCPUs (AMD EPYC).", "def2-TZVPD single points in PySCF, in three functionals in SMD water, 2 runs (45 to 47 atoms): 1,007 to 1,042 s each on 16 vCPUs (AMD EPYC).", "single point by B3LYP-D4 in C-PCM water, in PySCF (1 atoms): 10 s on 4 vCPUs (AMD EPYC).", "def2-TZVPD single points in PySCF, in three functionals in SMD water, 3 runs (37 atoms): 510 to 528 s each on 8 vCPUs (AMD EPYC)."]}